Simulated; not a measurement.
{"reaction": "Nb(OtBu)5 → Nb(OtBu)4 + OtBu", "what": "Loss of OtBu from pentakis(tert-butoxo)niobium as a radical, in the gas", "ligands": {"OtBu": "tert-butoxo"}, "about": "Each species is calculated as one uncharged molecule in vacuum, in its lowest form found, whatever its form in a real solid, liquid or vapour. Molecules are chosen to fill series, and some have never been made.", "series": ["Loss of OtBu from M(OtBu)5 as a radical, in the gas", "Loss of X from NbX5 as a radical, in the gas", "Loss of OtBu from Nb(OtBu)Z4 as a radical, in the gas"], "method": {"program": "The DFT code, in Gaussian basis sets, with all electrons and scalar relativity (X2C).", "structures": "Shapes, conformers and spins were searched with the learned potential OrbMol-v2. The lowest few of each spin were then relaxed in PBE0-D3(BJ), which also gave the harmonic vibrations. That used x2c-TZVPPall on C and H, and the energies' basis on other atoms.", "energies": "Single points on those structures, each with a search for lower electronic states, in x2c-TZVPPall (quadruple zeta from K on) with added diffuse functions, and with no counterpoise correction. Open shells are unrestricted, and so is a singlet where that lowers it. Each species has the spin that is lowest in ωB97M-V, which is the main method. ωB97M(2) is a double hybrid. Its second-order term can fail badly for a partly filled d shell, above all in the first row.", "thermal_terms": "An ideal gas at 1 bar, of rigid rotors with PBE0-D3(BJ)'s unscaled harmonic vibrations. The entropy of modes under about 100 cm⁻¹ is damped by Grimme's formula. Only one conformer counts, so entropies and free energies of floppy molecules are rough. All the methods share these terms, and the spin–orbit shift.", "charges_and_bond_orders": "Intrinsic charges and spin populations come from the DFT code's own form of intrinsic atomic orbitals, and bond orders are Wiberg–Mayer indices in similar orbitals.", "spin_orbit_coupling": "Its shift is that of self-consistent two-component PBE0, in a triple-zeta basis with spin–orbit core potentials on heavy atoms. A light degenerate radical has its first-order lowering instead, and a free F, Cl or Br atom has its hydride's shift plus that lowering (an atom's from the DFT code's built-in PBE atom)."}, "check_against_measurements": "This reaction counts as unchecked, as the check had too few cases like it. On 30 measured transition metals' bond enthalpies (nearly all to F, Cl or methyl, and none of them to Zr or Hf), ωB97M-V is off by a mean of 18 kJ/mol (4.8%), and passes the marks that were set beforehand.", "check_of_the_search": "Of 139 random reactions that were searched again, with 2.5 times the effort and other random starts, 0 of 263 species and 2 of 32 saddles came out over 4 kJ/mol lower. The largest fall in a barrier was 41 kJ/mol (13%). The reaction enthalpies moved by a mean of 0.1 kJ/mol (0.04%). That leaves out 1 whose repeat hadn't ended.", "products_less_reactants": {"enthalpy_at_298_K_kJ_per_mol": {"ωB97M-V": 352.5, "PBE0-D3(BJ)": 338.5, "r²SCAN-D4": 346.2, "ωB97M(2)": 366.1}, "agreement": "The 4 values agree on its sign. They span 28 kJ/mol, or 8% of ωB97M-V's.", "its_parts_kJ_per_mol": {"ωB97M-V electronic energy": 364.0, "spin–orbit shift": -0.9, "PBE0-D3(BJ) zero-point energy": -12.1, "heating to 298 K": 1.6}, "PBE0-D3(BJ)_entropy_at_298_K_J_per_mol_K": 203, "ωB97M-V_Gibbs_energy_at_1_bar_kJ_per_mol": {"298 K": 292, "500 K": 250, "700 K": 208}, "D3(BJ)_dispersion's_part_of_PBE0's_value_kJ_per_mol": 38.9}, "the_broken_bond_in_PBE0-D3(BJ)": {"ligand": "OtBu", "distances_Å": {"Nb–O": 1.921}, "bond_order": 0.86, "relaxed_force_constant_N_per_m": 290, "ligand's_intrinsic_charge_e": -0.38, "ligand's_Bader_charge_e": -0.59, "electronic_energy_to_part_the_unrelaxed_fragments_kJ_per_mol": 480, "their_relaxation_afterwards_kJ_per_mol": {"the rest": -125, "the ligand": -6}}, "ceilings_on_the_rate": {"method": "A rough ceiling, as no path was searched: the equilibrium constant, times the rate at which the two products would rejoin if every collision of hard spheres 5 Å across did so, and at most kT/h. A barrier to rejoining, a change of spin or the need to line up makes the real rate lower, perhaps by powers of ten. It's the forward rate alone, in the high-pressure limit, so a small molecule at a reactor's pressure can be far slower, and a surface far faster. The rates aren't checked against measurements, and an error of 10 kJ/mol changes one 8-fold at 300 °C. The methods share their entropies, whose error can be tenfold too, and isn't in the spread.", "200 °C": {"log10_of_the_rate_per_s": {"ωB97M-V": -18.5, "PBE0-D3(BJ)": -17.0, "r²SCAN-D4": -17.8, "ωB97M(2)": -20.0}, "spread_across_methods_in_powers_of_ten": 3.0, "in_ωB97M-V": {"set_by": "the products' parting", "ΔH_kJ_per_mol": 351, "log10_of_the_prefactor_of_exp(−ΔH/RT)_per_s": 20.2}}, "300 °C": {"log10_of_the_rate_per_s": {"ωB97M-V": -11.7, "PBE0-D3(BJ)": -10.4, "r²SCAN-D4": -11.1, "ωB97M(2)": -13.0}, "spread_across_methods_in_powers_of_ten": 2.5, "in_ωB97M-V": {"set_by": "the products' parting", "ΔH_kJ_per_mol": 350, "log10_of_the_prefactor_of_exp(−ΔH/RT)_per_s": 20.1}}, "400 °C": {"log10_of_the_rate_per_s": {"ωB97M-V": -7.0, "PBE0-D3(BJ)": -5.9, "r²SCAN-D4": -6.5, "ωB97M(2)": -8.0}, "spread_across_methods_in_powers_of_ten": 2.1, "in_ωB97M-V": {"set_by": "the products' parting", "ΔH_kJ_per_mol": 348, "log10_of_the_prefactor_of_exp(−ΔH/RT)_per_s": 20.1}}}, "species": [{"species": "Nb(OtBu)5", "name": "pentakis(tert-butoxo)niobium", "formula": "C20H45NbO5", "spin": "singlet", "starts_relaxed": {"by the learned potential": 56, "by DFT, until clearly higher": 3}, "in_PBE0-D3(BJ)": {"bonds_to_the_centre": [{"ligand": "OtBu", "count": 2, "distances_Å": {"Nb–O": 1.916}, "bond_order": 0.86, "relaxed_force_constant_N_per_m": 287, "ligand's_intrinsic_charge_e": -0.38}, {"ligand": "OtBu", "count": 2, "distances_Å": {"Nb–O": 1.884}, "bond_order": 0.96, "relaxed_force_constant_N_per_m": 329, "ligand's_intrinsic_charge_e": -0.34}, {"ligand": "OtBu", "count": 1, "distances_Å": {"Nb–O": 1.901}, "bond_order": 0.92, "relaxed_force_constant_N_per_m": 303, "ligand's_intrinsic_charge_e": -0.36}], "angles_degrees": {"O–Nb–O": [87, 89, 90, 91, 93, 113, 120, 126, 175]}, "centre's_charge_e": {"intrinsic": 1.79, "Bader": 2.89}, "dipole_moment_D": 0.82, "highest_filled_level_eV": -7.06, "orbital_gap_eV": 6.26, "zero_point_energy_kJ_per_mol": 1650.7, "entropy_at_298_K_J_per_mol_K": 892, "strongest_harmonic_infrared_bands_[cm⁻¹,km/mol]": [[1008, 918], [1020, 655], [1210, 512], [1220, 398], [3135, 450]], "atoms_Å": "Nb 0.000 0.000 0.000; C -0.993 3.424 -0.799; C -1.819 2.644 0.216; C -1.946 3.435 1.511; C -3.196 2.329 -0.353; O -1.167 1.433 0.505; H -0.883 2.845 -1.718; H 0.000 3.624 -0.395; H -1.470 4.376 -1.041; H -0.957 3.628 1.930; H -2.443 4.391 1.337; H -2.527 2.873 2.245; H -3.800 1.788 0.377; H -3.724 3.246 -0.624; H -3.096 1.709 -1.244; C 3.810 0.516 0.417; C 2.793 1.391 -0.296; C 2.796 1.115 -1.793; C 3.067 2.862 -0.021; O 1.506 1.108 0.233; H 3.600 -0.535 0.222; H 4.820 0.739 0.069; H 3.766 0.687 1.493; H 3.767 1.361 -2.226; H 2.584 0.063 -1.985; H 2.034 1.720 -2.288; H 2.335 3.487 -0.534; H 4.064 3.139 -0.369; H 3.003 3.062 1.050; C -1.275 -2.272 3.367; C -1.391 -0.916 2.686; C -0.754 0.164 3.547; C -2.851 -0.599 2.400; O -0.688 -1.009 1.457; H -1.676 -3.055 2.721; H -0.232 -2.505 3.587; H -1.833 -2.279 4.306; H -1.255 0.233 4.515; H 0.299 -0.070 3.722; H -0.818 1.131 3.050; H -3.285 -1.374 1.766; H -2.932 0.356 1.887; H -3.423 -0.552 3.330; C 2.080 -2.942 1.231; C 1.526 -2.853 -0.186; C 2.619 -3.164 -1.200; C 0.360 -3.823 -0.345; O 1.058 -1.548 -0.420; H 2.428 -3.954 1.446; H 2.918 -2.256 1.360; H 1.304 -2.676 1.947; H 2.233 -3.090 -2.218; H 3.008 -4.174 -1.052; H 3.446 -2.460 -1.097; H -0.439 -3.554 0.347; H -0.032 -3.788 -1.363; H 0.676 -4.847 -0.136; C -0.102 -1.369 -3.581; C -1.221 -0.604 -2.891; C -2.333 -1.542 -2.447; C -1.765 0.478 -3.812; O -0.698 0.040 -1.747; H -0.478 -1.878 -4.471; H 0.323 -2.107 -2.905; H 0.692 -0.684 -3.882; H -1.940 -2.300 -1.767; H -3.112 -0.982 -1.927; H -2.782 -2.048 -3.304; H -2.564 1.035 -3.323; H -0.970 1.178 -4.079; H -2.161 0.039 -4.729"}}, {"species": "Nb(OtBu)4", "name": "tetrakis(tert-butoxo)niobium", "formula": "C16H36NbO4", "spin": "doublet", "⟨S²⟩_in_ωB97M-V": 0.752, "starts_relaxed": {"by the learned potential": 48, "by DFT, until clearly higher": 2}, "in_PBE0-D3(BJ)": {"bonds_to_the_centre": [{"ligand": "OtBu", "count": 4, "distances_Å": {"Nb–O": 1.9}, "bond_order": 0.94, "relaxed_force_constant_N_per_m": 340, "ligand's_intrinsic_charge_e": -0.37}], "angles_degrees": {"O–Nb–O": [98, 100, 134]}, "centre's_charge_e": {"intrinsic": 1.48, "Bader": 2.42}, "centre's_intrinsic_spin_population": 0.95, "dipole_moment_D": 0.01, "highest_filled_level_eV": -4.36, "orbital_gap_eV": 3.68, "zero_point_energy_kJ_per_mol": 1317.4, "entropy_at_298_K_J_per_mol_K": 773, "strongest_harmonic_infrared_bands_[cm⁻¹,km/mol]": [[588, 271], [1007, 1177], [1215, 668], [3131, 323], [3137, 180]], "atoms_Å": "Nb 0.000 0.000 0.000; C 1.998 2.472 1.225; C 2.456 1.069 1.603; C 2.511 0.919 3.116; C 3.812 0.763 0.983; O 1.532 0.115 1.118; H 1.005 2.672 1.634; H 1.952 2.579 0.138; H 2.688 3.225 1.609; H 2.799 -0.100 3.380; H 1.532 1.124 3.551; H 3.235 1.611 3.552; H 4.114 -0.255 1.230; H 3.758 0.849 -0.104; H 4.575 1.454 1.348; C -1.896 -2.564 -1.193; C -0.411 -2.890 -1.106; C 0.130 -3.269 -2.477; C -0.163 -4.007 -0.104; O 0.306 -1.751 -0.672; H -2.065 -1.732 -1.879; H -2.283 -2.285 -0.209; H -2.465 -3.426 -1.547; H -0.037 -2.456 -3.186; H 1.202 -3.459 -2.417; H -0.363 -4.166 -2.858; H -0.670 -4.926 -0.407; H -0.531 -3.717 0.882; H 0.906 -4.208 -0.023; C -0.055 2.923 -2.708; C 0.024 1.406 -2.787; C 1.471 0.950 -2.927; C -0.811 0.885 -3.947; O -0.532 0.878 -1.599; H 0.527 3.289 -1.860; H 0.333 3.384 -3.619; H -1.091 3.237 -2.571; H 1.528 -0.140 -2.941; H 1.914 1.333 -3.848; H 2.069 1.315 -2.088; H -0.766 -0.205 -3.984; H -1.854 1.181 -3.819; H -0.450 1.279 -4.898; C -1.559 -0.872 2.905; C -2.078 0.422 2.291; C -3.524 0.262 1.846; C -1.946 1.570 3.281; O -1.306 0.756 1.155; H -0.509 -0.767 3.186; H -1.643 -1.695 2.190; H -2.131 -1.139 3.795; H -3.608 -0.547 1.118; H -3.874 1.182 1.374; H -4.173 0.034 2.693; H -0.903 1.691 3.581; H -2.281 2.500 2.821; H -2.544 1.387 4.176"}}, {"species": "OtBu", "name": "tert-butoxyl radical", "formula": "C4H9O", "smiles": "CC(C)(C)[O]", "spin": "doublet", "⟨S²⟩_in_ωB97M-V": 0.754}], "run_times": ["search over shapes, conformers and spins, with the learned potential OrbMol-v2, 3 runs (14 to 71 atoms): 17 to 2,179 s each on 4 vCPUs (AMD EPYC, Intel Xeon).", "PBE0-D3(BJ) relaxations and vibrations, in the DFT code (71 atoms): 152 s on one H200.", "single points in four functionals, with PBE0's charges and bond orders, in the DFT code (71 atoms): 47 s on one H200.", "PBE0-D3(BJ) relaxations and vibrations, in the DFT code (57 atoms): 2,901 s on 32 vCPUs (AMD EPYC).", "single points in four functionals, with PBE0's charges and bond orders, in the DFT code (57 atoms): 841 s on 32 vCPUs (AMD EPYC).", "PBE0-D3(BJ) relaxations and vibrations, in the DFT code (14 atoms): 50 s on 4 vCPUs (AMD EPYC).", "single points in four functionals, with PBE0's charges and bond orders, in the DFT code (14 atoms): 85 s on 4 vCPUs (AMD EPYC).", "PBE0 single points without and with spin–orbit coupling, in the DFT code (71 atoms): 68 s on 32 vCPUs (AMD EPYC).", "PBE0 single points without and with spin–orbit coupling, in the DFT code (57 atoms): 764 s on 16 vCPUs (AMD EPYC).", "PBE0 single points without and with spin–orbit coupling, in the DFT code (14 atoms): 50 s on 4 vCPUs (AMD EPYC).", "PBE0-D3(BJ) single points of the two unrelaxed fragments, in the DFT code (57 atoms): 82 s on 32 vCPUs (Intel Xeon)."]}